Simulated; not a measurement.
{"formula": "Ga4V2O9", "space_group": "P-3c1", "property": "Bader charges", "method": {"name": "r²SCAN+U (U = 1 eV on V), with Bader's analysis of the density", "program": "our DFT code", "known_error": "In our tests on over 100 crystals, our DFT code's and VASP's mean charges of an element differed by 0.01 e in the median, and by about 0.3 e at most, in perchlorates, where our DFT code's match a calculation with all the electrons."}, "notes": ["A Bader charge is not an oxidation state: in a salt it's usually smaller, and in an alloy it also counts how the atoms share the space.", "Our own script averages the atoms' charges, and gives any maximum of the density on a bond between two like atoms of a non-metal or metalloid to those atoms.", "The remaining notes are on the crystal's structure and ground state.", "In our tests on oxides, the gap in r²SCAN with a U missed measured ones by 0.5 eV on average, and was about as often too wide as too narrow.", "r²SCAN+U can choose the wrong magnetic order, or give one to a crystal that really has none."], "values": {"mean_charges_e": {"Ga": 2.0, "V": 1.96, "O": -1.32}, "mean_basin_volumes_Å3": {"Ga": 7.1, "V": 7.9, "O": 11.5}}, "structure": {"cell": {"a": 5.019, "c": 13.554}, "sites": [["Ga", "4d", "1/3", "2/3", 0.0218], ["Ga", "4d", "1/3", "2/3", 0.3132], ["V", "4c", 0, 0, 0.146], ["O", "6f", 0.3072, 0, 0.25], ["O", "12g", 0.0292, 0.3674, 0.9174]], "relaxed_in": "r²SCAN+U (U = 1 eV on V)", "starting_structure": "a calculated one from the Alexandria database"}, "ground_state": {"method": "r²SCAN+U", "program": "our DFT code", "energy_above_hull_meV_per_atom": 41, "magnetic_order": "antiferromagnetic"}, "run_times": {"this_property": ["Our DFT code, r²SCAN+U single point with Bader charges (60 atoms, 72 k-points, spin-polarised): 1.8 min on 16 vCPUs (AMD EPYC)."]}}